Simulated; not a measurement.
{"formula": "MnS", "space_group": "Fm-3m", "property": "the elastic constants, and the bulk, shear and Young's moduli", "method": {"name": "small strains, starting from the crystal as relaxed in LAK", "program": "VASP 6.6.1", "run_in": "LAK", "as_run": ["VASP strained the relaxed crystal, in LAK."], "in_general": "The cell is strained slightly along each independent direction, its atoms are relaxed, and the elastic constants are read from the stresses, in the ground state's own method and magnetic order. The moduli are Hill's means for a dense polycrystal at 0 K. They say how a perfect crystal gives at first, and nothing of when it yields or breaks. Our DFT code, VASP or ABINIT gives the forces and stresses, and our own scripts fit the constants to them. Outside our DFT code they also relax the atoms, and they correct VASP's stress for its cutoff."}, "notes": ["VASP strained the relaxed crystal, in LAK."], "caution": "Some of these results are doubtful; see the notes after them.", "values": {"bulk_modulus_in_GPa": null, "shear_modulus_in_GPa": null, "Young's_modulus_in_GPa": null}, "structure": {"cell": {"a": 5.246}, "sites": [["Mn", "4a", 0, 0, 0], ["S", "4b", 0.5, 0.5, 0.5]], "relaxed_in": "LAK", "starting_structure": "a measured one from the Crystallography Open Database"}, "notes_on_the_results": {"notes": ["Stiffness: no reliable result. A strained cell lies 0.3 meV per atom higher than it would if its stress were linear in the strain, so the stresses give no reliable elastic constants. That can happen where a strain lets an open shell's orbitals or spins settle into another state, or where the crystal is near an instability.", "A linear fit to the stresses all the same gives, in GPa, C₁₁ = 139, C₁₂ = 54.7, C₄₄ = 49.7 (atoms relaxed under strains of about 1%, averaged over magnetic domains). Hill's mean of those gives a bulk modulus of 82.7 GPa and a shear modulus of 46.5 GPa. These numbers may be far off, and don't count as results."]}, "run_times": {"this_calculation": ["The learned potential PET-OMat, finite-difference Hessian to precondition DFT's relaxation, 5 runs (4 atoms): 1 s each on 4 vCPUs (Intel Xeon), summing to 5 s.", "VASP, LAK relaxation in a fixed cell for the elastic constants, 5 runs (4 atoms, 256 k-points, spin-polarised, 1 step): 85 s to 2.6 min each on 16 vCPUs (AMD EPYC), summing to 11 min.", "Together these used 2.9 vCPU-hours."]}}